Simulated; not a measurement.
{"material": "amorphous Si₆₀La₄₀ oxide", "family": "silicate glasses and oxynitrides", "design": {"base": "Si", "second": "La", "second_percent": 40, "third": null, "third_percent": 0, "fourth": null, "fourth_percent": 0, "nitrogen": 0}, "nominal_atomic_percent": {"La": 14.29, "O": 64.29, "Si": 21.43}, "method": "One cell of this glass, which learned potentials quenched from the melt and DFT then relaxed. One cell's values scatter about the glass's. Springs kept the hot anions from pairing. So fast a quench leaves more disorder than a real glass has, and the composition may really crystallise or unmix. VASP then calculated the cells in r²SCAN+rVV10 at one k-point, without spin. A cell counts as relaxed if no force is over 0.15 eV/Å. A learned potential proposes how the ions follow a strain or a field, and directions in which it slides are pinned. That can leave one cell's modulus a fifth too high. The moduli are Voigt's averages, an upper bound. Neighbours are counted within 1.32 times the cation's usual distance to its three nearest anions, and their means are over the cations. The mean bond length averages each kind of bond's median. The formation energy is from the elements' crystals and molecules, whose runs had their own cutoff and k-meshes, with no correction. The electrons' responses are plain r²SCAN's. The spectrum is of independent electrons on a finer mesh, with the empty bands raised by HSE06's shift. Tauc's line is fitted where α is 30,000 to 200,000 per cm, and no gap is given where it ends well below the cells' lowest transitions. The index is at 633 nm, from ε∞ in a finite field, with that spectrum's dispersion.", "check_against_measurements": {"summary": "Against measurements on dense films and bulk glasses of oxides and oxynitrides, this method's mean error, and its root-mean-square error in a change, were: density 1% low and 5% (45 cases); Young's modulus 18% low and 21% (29 cases); index 1% high and 3% (34 cases); dielectric constant κ 3% low and 37% (76 cases); Tauc gap 13% low and 23% (31 cases, and 1 with no value). Over amorphous materials of all sorts, they were 1% high and 2% for 50 bond lengths, and 1% high and 13% for 53 coordination numbers. No formation energy or thermal conductivity was compared.", "properties": {"density": {"bar": "met", "least_change_taken_as_resolved": "12%"}, "Young's modulus": {"bar": "missed, with an error in a change of 21% (23% among films), against a bar of 11% and 64% for predicting no change", "least_change_taken_as_resolved": "26%"}, "refractive index": {"bar": "missed, with an error in a change of 4.1% among films, against a bar of 3.5% and 19% for predicting no change", "least_change_taken_as_resolved": "7%"}, "dielectric constant κ": {"bar": "missed, with an error in a change of 37% (45% among films), against a bar of 15% and 90% for predicting no change", "least_change_taken_as_resolved": "57%"}, "Tauc gap": {"bar": "missed, with an error in a change of 23%, against a bar of 9% and 39% for predicting no change", "least_change_taken_as_resolved": "26%"}, "mean bond length": {"bar": "missed, with an error in a change of 2.7% among films, against a bar of 2% and 22% for predicting no change", "least_change_taken_as_resolved": "4%"}, "mean coordination number": {"bar": "missed, with an error in a change of 13% (15% among films), against a bar of 10% and 69% for predicting no change", "least_change_taken_as_resolved": "17%"}}}, "known_limit": "In the comparison with measurements, five of nine films with much La or Zr had a calculated κ of 1.6 to 1.8 times the measured one, though two of LaLuO₃ had a third too little. So a rise in κ that comes from adding either may not be real.", "atoms_in_the_cell": {"La": 14, "O": 63, "Si": 21}, "density_g_per_cm3": 4.181, "youngs_modulus_gpa": 65.747, "mean_coordination": 5.314, "mean_bond_length_angstrom": 2.125, "formation_energy_ev_per_atom": -3.315, "static_dielectric_constant": 11.694, "refractive_index": 1.743, "tauc_gap_ev": 6.134, "bulk_modulus_gpa": 55.776, "shear_modulus_gpa": 25.218, "electronic_dielectric_constant": 2.985, "hse06_gap_between_levels_at_gamma_ev": 5.678, "failures": [], "structure_from_the_learned_potential": {"cubic_cell_side_angstrom": 11.268, "positions_angstrom": {"La": [[4.066, 8.697, 0.402], [3.212, 4.664, 2.409], [8.461, 1.386, 10.697], [5.794, 4.231, 11.26], [2.185, 1.42, 3.939], [0.414, 6.63, 10.891], [7.876, 9.842, 7.35], [2.625, 8.354, 5.285], [9.885, 3.353, 2.58], [10.944, 10.129, 1.642], [9.752, 6.927, 4.117], [4.42, 7.308, 8.335], [6.017, 2.188, 6.147], [10.193, 1.575, 6.664]], "O": [[9.223, 1.284, 3.535], [1.051, 7.197, 3.948], [10.438, 1.622, 0.871], [1.26, 1.478, 7.952], [8.25, 3.512, 0.547], [8.839, 10.61, 0.715], [4.814, 9.528, 9.393], [3.947, 9.376, 6.965], [1.174, 2.111, 10.615], [6.491, 6.55, 3.666], [6.833, 3.147, 9.337], [5.796, 4.401, 2.374], [8.35, 4.919, 3.328], [10.148, 9.375, 3.85], [7.719, 0.575, 5.588], [10.035, 10.641, 6.234], [3.29, 2.943, 8.569], [9.306, 3.907, 9.376], [1.399, 0.566, 1.708], [3.416, 1.737, 6.176], [1.374, 10.961, 10.0], [0.94, 9.17, 8.151], [3.516, 0.353, 8.438], [3.342, 4.035, 11.138], [5.783, 6.811, 6.591], [5.711, 7.162, 10.549], [8.197, 8.196, 10.917], [11.167, 8.34, 6.002], [7.437, 10.469, 3.297], [10.915, 7.622, 1.838], [6.527, 1.621, 3.564], [5.876, 11.156, 7.422], [9.617, 8.737, 8.259], [3.847, 6.814, 4.089], [7.874, 5.709, 10.505], [7.573, 10.542, 9.767], [8.375, 7.32, 6.088], [2.434, 6.672, 6.992], [6.038, 1.92, 0.868], [5.015, 11.225, 2.348], [4.044, 2.295, 2.801], [10.365, 1.02, 9.149], [10.923, 4.869, 4.26], [2.263, 3.973, 4.423], [10.289, 5.021, 0.379], [0.297, 2.502, 5.042], [7.692, 5.128, 7.581], [0.045, 6.678, 8.108], [8.247, 2.638, 7.249], [6.364, 4.072, 4.961], [2.365, 8.308, 10.126], [1.096, 3.096, 1.965], [1.111, 10.491, 4.858], [0.795, 4.549, 6.656], [11.242, 8.941, 10.721], [1.829, 6.325, 1.436], [2.002, 8.885, 2.036], [4.518, 5.107, 9.155], [5.306, 8.838, 3.14], [6.447, 9.634, 0.91], [7.266, 7.494, 8.511], [4.641, 6.807, 1.654], [1.825, 5.107, 9.094]], "Si": [[0.803, 4.078, 5.069], [4.565, 10.434, 8.064], [1.323, 5.729, 7.634], [10.963, 8.245, 7.642], [6.737, 4.894, 3.616], [5.093, 7.191, 3.16], [1.208, 7.51, 2.384], [7.291, 6.607, 7.037], [6.13, 10.055, 2.469], [0.794, 1.875, 0.94], [0.68, 1.067, 9.461], [7.831, 0.653, 3.978], [10.941, 9.82, 5.175], [7.781, 9.742, 11.149], [3.222, 4.248, 9.537], [2.903, 1.639, 7.696], [7.243, 7.169, 10.118], [7.968, 3.759, 8.376], [8.999, 4.564, 10.861], [5.41, 1.594, 2.3], [1.183, 9.379, 9.748]]}}, "structure_relaxed_by_dft": {"cubic_cell_side_angstrom": 11.206, "positions_angstrom": {"La": [[4.02, 8.599, 0.42], [3.178, 4.661, 2.437], [8.353, 1.422, 10.635], [5.769, 4.288, 0.014], [2.2, 1.377, 3.891], [0.406, 6.569, 10.789], [7.824, 9.819, 7.33], [2.616, 8.282, 5.238], [9.856, 3.312, 2.609], [10.893, 10.103, 1.576], [9.684, 6.892, 4.043], [4.414, 7.215, 8.271], [5.944, 2.209, 6.158], [10.102, 1.567, 6.546]], "O": [[9.201, 1.254, 3.576], [1.081, 7.119, 3.878], [10.376, 1.618, 0.858], [1.2, 1.46, 7.868], [8.179, 3.519, 0.59], [8.745, 10.599, 0.758], [4.808, 9.424, 9.33], [3.98, 9.29, 6.881], [1.128, 2.151, 10.505], [6.511, 6.535, 3.663], [6.811, 3.224, 9.286], [5.771, 4.367, 2.409], [8.333, 4.886, 3.329], [10.117, 9.336, 3.767], [7.658, 0.6, 5.601], [9.974, 10.563, 6.168], [3.263, 2.876, 8.511], [9.307, 3.872, 9.376], [1.416, 0.585, 1.659], [3.378, 1.662, 6.123], [1.271, 10.919, 9.955], [0.942, 9.124, 8.058], [3.416, 0.271, 8.389], [3.326, 3.964, 11.104], [5.761, 6.661, 6.549], [5.678, 7.053, 10.492], [8.125, 8.187, 10.881], [11.11, 8.267, 5.926], [7.364, 10.401, 3.342], [10.87, 7.591, 1.783], [6.519, 1.652, 3.539], [5.82, 11.147, 7.416], [9.555, 8.675, 8.21], [3.85, 6.701, 4.076], [7.898, 5.712, 10.445], [7.486, 10.523, 9.738], [8.318, 7.362, 6.013], [2.415, 6.586, 6.941], [6.013, 1.909, 0.846], [4.953, 11.192, 2.405], [4.022, 2.321, 2.782], [10.222, 1.031, 9.06], [10.869, 4.859, 4.26], [2.281, 3.95, 4.437], [10.264, 4.98, 0.458], [0.291, 2.467, 4.939], [7.84, 5.167, 7.538], [0.03, 6.621, 8.057], [8.217, 2.643, 7.225], [6.375, 4.082, 5.0], [2.347, 8.272, 10.043], [1.097, 3.113, 1.943], [1.138, 10.421, 4.813], [0.766, 4.451, 6.65], [11.142, 8.858, 10.608], [1.884, 6.348, 1.347], [2.021, 8.876, 2.024], [4.476, 5.04, 9.111], [5.22, 8.788, 3.167], [6.366, 9.588, 0.944], [7.2, 7.475, 8.452], [4.671, 6.736, 1.652], [1.797, 5.037, 9.063]], "Si": [[0.806, 4.039, 5.047], [4.534, 10.349, 8.019], [1.3, 5.652, 7.597], [10.896, 8.189, 7.568], [6.727, 4.868, 3.633], [5.092, 7.131, 3.166], [1.222, 7.49, 2.327], [7.287, 6.587, 6.976], [6.051, 10.007, 2.506], [0.796, 1.899, 0.903], [0.598, 1.086, 9.379], [7.783, 0.657, 3.99], [10.892, 9.757, 5.111], [7.695, 9.727, 11.122], [3.188, 4.165, 9.503], [2.847, 1.576, 7.642], [7.208, 7.144, 10.059], [7.988, 3.785, 8.339], [8.978, 4.545, 10.853], [5.388, 1.615, 2.288], [1.158, 9.333, 9.661]]}}, "run_times": ["melt and quench on the learned potential PET-MAD-S 1.6 (with VASP's single points, to correct its pressure), 6 runs (98 atoms): 3,628 to 8,881 s each on 4 vCPUs (AMD EPYC, Intel Xeon).", "r²SCAN+rVV10 relaxation in VASP, 6 runs (98 atoms): 406 to 2,047 s each on 16 vCPUs (AMD EPYC, Intel Xeon).", "r²SCAN response to a field in VASP, 4 runs (98 atoms): 1,529 to 2,501 s each on 16 vCPUs (AMD EPYC).", "r²SCAN response to a field in VASP (again, by damped steps, as the Born charges had missed their sum rule) (98 atoms): 1,460 s on 16 vCPUs (AMD EPYC).", "r²SCAN+rVV10 force constants in VASP, 4 runs (98 atoms): 522 to 1,142 s each on 16 vCPUs (AMD EPYC, Intel Xeon).", "r²SCAN+rVV10 elastic constants in VASP, 6 runs (98 atoms): 989 to 2,021 s each on 16 vCPUs (AMD EPYC, Intel Xeon).", "HSE06 levels in VASP, 4 runs (98 atoms): 249 to 378 s each on 16 vCPUs (AMD EPYC).", "r²SCAN optical spectrum in VASP, 4 runs (98 atoms): 576 to 745 s each on 16 vCPUs (AMD EPYC, Intel Xeon)."]}